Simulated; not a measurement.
{"formula": "Er5Mo2O12", "space_group": "C2", "property": "Bader charges", "method": {"name": "r²SCAN+U (U = 2.7 eV on Mo), with Bader's analysis of the density", "program": "our DFT code", "known_error": "In our tests on ten compounds of lanthanides with 4f in the core, our DFT code's charge on the lanthanide was 0.03 to 0.08 e higher than VASP's, and no other element's differed by more."}, "notes": ["Sites are numbered by element in the order of the structure's list, and are given only where an element's atoms differ by 0.05 e or more.", "A Bader charge is not an oxidation state: in a salt it's usually smaller, and in an alloy it also counts how the atoms share the space.", "Our own script averages the atoms' charges, and gives any maximum of the density on a bond between two like atoms of a non-metal or metalloid to those atoms.", "The remaining notes are on the crystal's structure and ground state.", "Er is calculated as trivalent, with its 4f electrons held in the core, so their moment and levels are left out. Its PAW file is pslibrary's, regenerated with an added f projector that was set by agreement with VASP.", "The gap in r²SCAN+U may be too narrow, but a U on Mo or W can also open a gap in a crystal that is really a metal.", "r²SCAN+U can choose the wrong magnetic order, or give one to a crystal that really has none.", "A U can give moments to a compound with one d electron that really has none, as it does the metal SrVO₃, and VO₂, whose ions really pair.", "With a U, an order of the d orbitals can distort a crystal far more than it really does."], "values": {"mean_charges_e": {"Er": 2.21, "Mo": 2.4, "O": -1.32}, "charges_of_unlike_sites_e": {"Er1": 2.25, "Er2": 2.22, "Er3": 2.19, "Mo1": 2.49, "Mo2": 2.31, "O1": -1.31, "O2": -1.2, "O3": -1.43, "O4": -1.43, "O5": -1.25, "O6": -1.32}, "mean_basin_volumes_Å3": {"Er": 12.8, "Mo": 9.4, "O": 13.4}}, "structure": {"cell": {"a": 12.12, "b": 5.702, "c": 7.407, "beta": 107.99}, "sites": [["Er", "2a", 0, 0, 0], ["Er", "4c", 0.1862, 0.4955, 0.3214], ["Er", "4c", 0.1958, 0.4996, 0.8615], ["Mo", "2b", 0, 0.2054, 0.5], ["Mo", "2b", 0, 0.7613, 0.5], ["O", "4c", 0.0003, 0.4869, 0.6861], ["O", "4c", 0.0014, 0.9852, 0.2955], ["O", "4c", 0.1531, 0.2496, 0.0718], ["O", "4c", 0.1559, 0.7452, 0.0761], ["O", "4c", 0.1607, 0.2504, 0.5838], ["O", "4c", 0.1701, 0.7328, 0.5855]], "relaxed_in": "r²SCAN+U (U = 2.7 eV on Mo)", "starting_structure": "a calculated one from the Materials Project"}, "ground_state": {"method": "r²SCAN+U", "program": "our DFT code", "energy_above_hull_meV_per_atom": 0, "magnetic_order_without_4f_moments": "antiferromagnetic"}, "notes_on_the_results": {"notes": ["The remaining notes are on the crystal's structure and ground state.", "The crystal's relaxation began in space group C2/m with 19 atoms in the primitive cell, and didn't keep that symmetry."]}, "run_times": {"this_property": ["Our DFT code, r²SCAN+U single point with Bader charges (38 atoms, 200 k-points, spin-polarised): 18 min on 16 vCPUs (AMD EPYC)."]}}